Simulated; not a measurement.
{"formula": "Sr2AgGa3Ge4", "space_group": "P-4m2", "property": "electric field gradients and quadrupole couplings", "method": {"name": "r²SCAN", "program": "dft", "known_error": "In our tests on 74 crystals, 83 quadrupole couplings of various elements lay typically 10% from the measured ones, and within 25% four times in five, though small ones can be far off."}, "notes": ["The gradients are for atoms at rest. Vzz is the tensor's principal value of largest size. A coupling is the size of eQVzz/h, for the isotope's tabulated quadrupole moment Q (Stone, IAEA, INDC(NDS)-0833, 2021). A site's number counts its element's sites in the structure's order."], "caution": "Some of these results are doubtful; see the notes after them.", "values": {"sites": {"Sr": {"Vzz_1e21_V_per_m2": -1.03, "asymmetry": 0.13, "isotope": "87Sr", "quadrupole_coupling_size_MHz": 7.58, "highest_NQR_line_MHz": 1.26}, "Ag": {"Vzz_1e21_V_per_m2": -2.88, "asymmetry": 0.0}, "Ga1": {"Vzz_1e21_V_per_m2": -5.59, "asymmetry": 0.0, "Vzz_axis": "along c", "isotope": "69Ga", "quadrupole_coupling_size_MHz": 23.1, "highest_NQR_line_MHz": 11.5}, "Ga2": {"Vzz_1e21_V_per_m2": -3.2, "asymmetry": 0.13, "Vzz_axis": "along c (towards a neighbouring Ge)", "isotope": "69Ga", "quadrupole_coupling_size_MHz": 13.2, "highest_NQR_line_MHz": 6.64}, "Ge1": {"Vzz_1e21_V_per_m2": -9.79, "asymmetry": 0.0, "isotope": "73Ge", "quadrupole_coupling_size_MHz": 46.4, "highest_NQR_line_MHz": 7.74}, "Ge2": {"Vzz_1e21_V_per_m2": -10.9, "asymmetry": 0.0, "isotope": "73Ge", "quadrupole_coupling_size_MHz": 51.7, "highest_NQR_line_MHz": 8.61}, "Ge3": {"Vzz_1e21_V_per_m2": -7.09, "asymmetry": 0.79, "isotope": "73Ge", "quadrupole_coupling_size_MHz": 33.6, "highest_NQR_line_MHz": 5.31}}}, "structure": {"cell": {"a": 4.61, "c": 10.205}, "sites": [["Sr", "2g", 0, 0.5, 0.2483], ["Ag", "1a", 0, 0, 0], ["Ga", "1b", 0.5, 0.5, 0], ["Ga", "2g", 0, 0.5, 0.6229], ["Ge", "1c", 0.5, 0.5, 0.5], ["Ge", "1d", 0, 0, 0.5], ["Ge", "2g", 0, 0.5, 0.8671]], "relaxed_in": "r²SCAN", "starting_structure": "a calculated one from the Alexandria database"}, "ground_state": {"method": "r²SCAN", "program": "dft", "energy_above_hull_meV_per_atom": 64, "magnetic_order": "none"}, "notes_on_the_results": {"notes": ["By Löwdin's projections, Ga1's p orbital along the axis of Vzz holds 0.74 electrons, and the two across it 0.64 each on average; Ga2's p orbital along the axis of Vzz holds 0.72 electrons, and the two across it 0.70 each on average. These counts move charge from anions to cations, so they compare only between sites with like neighbours, and to about 0.03 electron. In our tests an imbalance of under 0.2 electron followed the gradient poorly.", "At Sr, Ag, Ge1, Ge2 and Ge3, a coarser mesh of k-points may change the gradient by up to a quarter, or by 0.04 × 10²¹ V/m² where it is small."]}, "run_times": {"this_property": ["r²SCAN single point with electric field gradients, 2 runs (10 atoms): 17 s (968 k-points) and 30 s (1,800 k-points) on 16 vCPUs (AMD EPYC).", "r²SCAN single point (10 atoms, 432 k-points): 50 s on 4 vCPUs (AMD EPYC).", "Together these used 16 vCPU-minutes."]}}